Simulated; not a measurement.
{"formula": "Ca2ZrTiO6", "space_group": "P2_1/c", "property": "relaxed structure and formation energy", "method": {"name": "r²SCAN", "program": "dft", "known_error": "On oxides and halides in our tests, it missed measured formation enthalpies by 0.07 eV per atom and volumes by 1% on average. Its competing phases and elements may have used any of our builds. Put on one zero, their energies agreed within 0.13 meV per atom in nine of ten, but about one magnetic run in fifty ended in another state."}, "notes": ["A learned potential took the relaxation's first steps, and DFT finished it. No distortion of lower symmetry was looked for, except any that an order of spins or orbitals brings, so the crystal may be unstable against one.", "The hull is built from a list of measured and predicted phases of these elements, in the same method. Most of those were relaxed by a learned potential and then loosely by DFT, which in a few left the potential's cell as it was.", "In our tests the cohesive energies of 22 transition metals missed by 0.4 eV per atom on average, and a compound carries its elements' errors in proportion.", "A label such as O1 counts that element's sites, in the structure's order.", "The formation energy is relative to fcc Ca, ω-Zr (lower in r²SCAN than its usual form), ω-Ti (lower in r²SCAN than its usual form) and O₂ molecules.", "In a wide-gap oxide of Ti, V, Nb, Ta, Mo or W, the gap in r²SCAN is typically 0 to 15% below the measured edge of absorption, by our tests."], "structure": {"cell": {"a": 5.47, "b": 5.62, "c": 9.523, "beta": 124.81}, "sites": [["Ca", "4e", 0.2623, 0.0491, 0.7501], ["Zr", "2a", 0, 0, 0], ["Ti", "2d", 0.5, 0, 0.5], ["O", "4e", 0.1645, 0.0303, 0.2582], ["O", "4e", 0.2601, 0.6975, 0.0487], ["O", "4e", 0.3556, 0.2119, 0.0503]], "relaxed_in": "r²SCAN", "before_relaxation": {"source": "a calculated one from the Alexandria database", "space_group": "P2_1/c", "cell": {"a": 5.522, "b": 5.68, "c": 9.616, "beta": 124.78}, "sites": [["Ca", "4e", 0.2626, 0.0494, 0.7501], ["Zr", "2a", 0, 0, 0], ["Ti", "2d", 0.5, 0, 0.5], ["O", "4e", 0.1634, 0.0313, 0.2586], ["O", "4e", 0.2609, 0.6969, 0.0494], ["O", "4e", 0.3572, 0.2121, 0.0513]]}}, "values": {"formation_energy_eV_per_atom": -3.508, "energy_above_hull_meV_per_atom": 13, "cohesive_energy_eV_per_atom": 6.67, "band_gap_eV": 3.44, "gap_is_direct": true, "least_direct_gap_eV": 3.44, "density_g_per_cm3": 4.36, "volume_Å3_per_atom": 12.02, "magnetic_order": "none", "dimensions_of_bonding": 3, "is_polar": false, "nearest_neighbours_Å": {"Ti–O": 1.97, "Zr–O": 2.09, "Ca–O": 2.33}, "neighbours": {"Ca": "8 O at 2.33 to 2.77 Å [1 more O at 3.21 Å]", "Zr": "6 O at 2.09 Å [ZrO₆ octahedron]", "Ti": "6 O (4 at 1.97 and 2 at 1.98 Å) [TiO₆ octahedron]", "O1": "1 Ti at 1.97 Å, 1 Zr at 2.09 Å and 2 Ca at 2.33 and 2.43 Å", "O2": "1 Ti at 1.97 Å, 1 Zr at 2.09 Å (Ti–O–Zr 150°) and 3 Ca (1 at 2.36, 1 at 2.61 and 1 at 2.77 Å)", "O3": "1 Ti at 1.98 Å, 1 Zr at 2.09 Å (Ti–O–Zr 149°) and 3 Ca (1 at 2.37, 1 at 2.61 and 1 at 2.76 Å)"}, "shortest_distances_of_other_pairs_Å": {"Ca–Ti": 3.2, "Ca–Zr": 3.2, "Ca–Ca": 3.83, "Zr–Ti": 3.91}, "lowest_mixture_of_other_formulas": [{"formula": "CaTiO3", "space_group": "Pnma", "share_of_atoms": 0.5, "formation_energy_eV_per_atom": -3.447, "structure_is_from": "the Materials Project"}, {"formula": "CaZrO3", "space_group": "Pnma", "share_of_atoms": 0.5, "formation_energy_eV_per_atom": -3.595, "structure_is_from": "the Materials Project"}], "energy_above_that_mixture_meV_per_atom": 13}, "notes_on_the_results": {"notes": ["Through its 8 O, Ca shares faces with 1 Zr and 1 Ti, edges with 4 Ca, 2 Zr and 2 Ti, and corners with 6 Ca, 1 Zr and 1 Ti. Through its 6 O, Zr shares faces with 2 Ca, edges with 4 Ca, and corners with 2 Ca and 6 Ti. Through its 6 O, Ti shares faces with 2 Ca, edges with 4 Ca, and corners with 2 Ca and 6 Zr.", "Another structure of this formula, one from the Materials Project in space group Fm-3m, lies 124 meV per atom above the crystal.", "No moments survive from a start with parallel spins.", "The band gap is direct, at Γ."]}, "run_times": {"relaxation_and_ground_state": ["The learned potential PET-MAD, first guess at the structure, which DFT may not use (20 atoms): 9 s on 4 vCPUs (Intel Xeon).", "r²SCAN single point (20 atoms, 36 k-points, spin-polarised): 20 s on 4 vCPUs (AMD EPYC).", "r²SCAN single point (20 atoms, 160 k-points): 8 s on 16 vCPUs (AMD EPYC).", "r²SCAN relaxation (20 atoms, 36 k-points, 5 steps): 6 s on 16 vCPUs (AMD EPYC).", "r²SCAN single point with band energies (20 atoms, 36 k-points, bands at 91 k-points): 13 s on 16 vCPUs (AMD EPYC).", "r²SCAN single point with band energies (20 atoms, 36 k-points, bands at 5 k-points): 10 s on 4 vCPUs (AMD EPYC).", "Together these used 9.8 vCPU-minutes."]}}